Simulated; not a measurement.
{"fragment": "O3", "formula": "O3", "covered_by": "(MeCp)*, 3 in the cell, or 1.9 a nm²", "abbreviations": {"MeCp": "methylcyclopentadienyl, C6H7"}, "face": "Ru(0001)", "about": "Part of a network of reactions for the thermal atomic layer deposition of Ru on itself. The slab was cut from the crystal at rev-vdW-DF2's lattice (a = 2.711, c = 4.276 Å), and is 6.4 Å thick, with its lowest 50% of atoms held. In rev-vdW-DF2's tests of this slab with Cl, CO and an adatom, a finer k-mesh than the energies' moved an energy of adsorption by up to 0.01 eV (0.5%), a wider cell (where the site was the same) by 0.01 eV (0.6%), and more held layers by 0.07 eV (3.3%), where the percentages are of those energies' mean size.", "method": "Plane-wave PAW DFT in our DFT code. rev-vdW-DF2 made the structures and vibrations, from starts that learned potentials proposed, and r²SCAN+rVV10, optB88-vdW and RPBE are single points on those structures. optB88-vdW is close kin to rev-vdW-DF2, so their agreement shows little. RPBE has no dispersion, so it binds large fragments too weakly, to the slab and to each other. A star marks what is adsorbed. Energies are electronic, with no zero-point energy unless they say so. PET-MAD ran with D3 dispersion. The slab is Ru100, with its lowest 50 atoms held, in a cell of 1.59 nm² by 25 Å, with a dipole correction. Its k-mesh is 2×2 shifted for structures and 3×3 shifted for energies, which are extrapolated from a Gaussian smearing of 0.2 eV. Each energy had a search for lower electronic states. rev-vdW-DF2's also tested for a magnet, and the other methods have spin only where it found one. In a bond or a structure the slab's atoms are marked (s) and the layer's (l), and z is from the slab's highest atom under the layer alone. Atoms count as bonded within 1.22 times the sum of their covalent radii plus 0.1 Å, and hollows of different stacking aren't told apart. The layer's copies are spectators, and whatever the equation names is added to them. Every structure has that same count, which stay whole on the slab but are arranged anew, and its energy is taken against the layer alone, as its own search arranged it, which needn't be the lowest way. What is added can squeeze the spectators into the rest of a small cell, which can cost more than on a wide face at this coverage. Only a metal atom that is added, bare or in a complex, may bond to spectators, and not if one of its ligands is their like. Any other bond to one counts as another species, and so as another step. Whether such a layer would form, or last at a process's temperature, isn't tested here.", "the_layer_alone_in_rev-vdW-DF2": {"copies_by_their_bonds": {"C to 1 Ru (×5)": 2, "C to 1 Ru (×4); C to 2 Ru": 1}}, "known_errors": ["Against 9 binding energies of H, O and small molecules on Ru, Rh and Ir, derived from measurements, the mean absolute error was 0.33 eV (29% of the mean size) in rev-vdW-DF2, 0.49 (43%) in r²SCAN+rVV10, 0.33 (29%) in optB88-vdW and 0.29 (25%) in RPBE. In rev-vdW-DF2, all of them were too strong. RPBE's error is mostly that of NH₃ and two alkanes, which it binds too weakly or not at all. In rev-vdW-DF2, 7 differences between them of over 0.2 eV (0.61 on average) were 25% off, and 100% had the right sign. So rev-vdW-DF2 missed our pass mark (0.2 eV and 25%, with differences under 50% off and 85% right in sign). Trends between faces are barely tested. No measured case had a halogen, a precursor or a large ligand, or was on Mo or a compound.", "That check is of clean faces. Among spectators only two values were checked, water's binding among O on Ru and CO's barrier to burning among O on Rh (with 0.44 of a layer, against the measured 0.5), and the mean absolute error was 0.18 eV (20% of the mean size) in rev-vdW-DF2, 0.33 (37%) in r²SCAN+rVV10, 0.18 (21%) in optB88-vdW and 0.27 (30%) in RPBE. These are too few for a pass.", "A lower arrangement may exist. A fragment that is no step's reactant has seldom had such a start.", "Of 161 random states and tops on covered faces, a search twice as long from another seed found one lower by over 0.1 eV for 29 (18%), by 1.12 eV at most, and only a higher one for 25. It found one for 1 of the 2 that had none.", "In 14 random cases with no spin in the narrower cells, VASP's r²SCAN+rVV10 gave the saddles' heights over their two ends within 0.008 eV of this program's on average (1.0% of their mean size), and 0.04 eV at worst."], "search": "The learned potential PET-MAD relaxed 56 starts, and then 48 changes to the lowest. The starts brought the free molecule down onto the layer or into a hole in it, or took its poses from the clean face, so a lower form may lie behind a barrier. Some were set aside, as it broke up (43 starts). Another learned potential relaxed the lowest again. DFT relaxed 5 of the proposed structures.", "outcome": "No minimum was found in which it and the layer both stay whole, with no bond between them that would count as another species. In rev-vdW-DF2 the lowest of the starts that broke gave 3 O*.", "run_times": ["a search for a fragment's layers with the learned potential PET-MAD (217 atoms): 6,153 s on 16 vCPUs (AMD EPYC).", "anneals by molecular dynamics, and relaxations with a learned potential, and not DFT (139 atoms): 61 s on one shared H100.", "relaxations with a learned potential, and not DFT, 2 runs (139 to 142 atoms): 2 to 3 s each on one shared H100.", "rev-vdW-DF2 relaxation of a slab in our DFT code, 13 runs (139 to 142 atoms): 289 to 2,453 s each on 16 vCPUs (AMD EPYC, Intel Xeon).", "rev-vdW-DF2 single point on a slab in our DFT code, with a search for lower electronic states, 6 runs (139 to 142 atoms): 61 to 1,580 s each on 16 vCPUs (AMD EPYC, Intel Xeon).", "a search for a fragment's poses with the learned potential PET-MAD (103 atoms): 929 s on 16 vCPUs (AMD EPYC).", "a search for a fragment's poses among spectators with the learned potential PET-MAD (142 atoms): 1,922 s on 16 vCPUs (Intel Xeon).", "r²SCAN+rVV10 single point on a slab in our DFT code, with a search for lower electronic states, 3 runs (139 atoms): 377 to 630 s each on 16 vCPUs (AMD EPYC, Intel Xeon).", "optB88-vdW single point on a slab in our DFT code, with a search for lower electronic states, 3 runs (139 atoms): 117 to 149 s each on 16 vCPUs (AMD EPYC, Intel Xeon).", "RPBE single point on a slab in our DFT code, with a search for lower electronic states, 3 runs (139 atoms): 64 to 131 s each on 16 vCPUs (AMD EPYC).", "rev-vdW-DF2 relaxation with a molecule's height held in our DFT code, with the learned potential PET-MAD choosing the steps, 2 runs (142 atoms): 709 to 1,193 s each on 16 vCPUs (Intel Xeon).", "r²SCAN+rVV10 single point on a slab in our DFT code, with a search for lower electronic states (142 atoms): 637 s on 32 vCPUs (AMD EPYC).", "optB88-vdW single point on a slab in our DFT code, with a search for lower electronic states (142 atoms): 569 s on 32 vCPUs (Intel Xeon).", "RPBE single point on a slab in our DFT code, with a search for lower electronic states (142 atoms): 317 s on 32 vCPUs (AMD EPYC).", "a run of our DFT code that needed more memory (139 atoms): 2,214 s on 16 vCPUs (Intel Xeon).", "rev-vdW-DF2 single point on a slab in our DFT code, with a search for lower electronic states (139 atoms): 461 s on 32 vCPUs (AMD EPYC)."]}